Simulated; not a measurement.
{"formula": "BaCuSb", "space_group": "P-6m2", "property": "electric field gradients and quadrupole couplings", "method": {"name": "r²SCAN+rVV10", "program": "dft", "known_error": "In our tests on 74 crystals, 83 quadrupole couplings of various elements lay typically 10% from the measured ones, and within 25% four times in five, though small ones can be far off."}, "notes": ["The gradients are for atoms at rest. Vzz is the tensor's principal value of largest size. A coupling is the size of eQVzz/h, for the isotope's tabulated quadrupole moment Q (Stone, IAEA, INDC(NDS)-0833, 2021).", "Spin–orbit coupling is left out, which can move the gradients at and beside Sb. In our tests it moved some heavy elements' by next to nothing, and Bi's in Bi₂Se₃ by over half."], "caution": "Some of these results are doubtful; see the notes after them.", "values": {"sites": {"Ba": {"Vzz_1e21_V_per_m2": -6.93, "asymmetry": 0.0, "isotope": "137Ba", "quadrupole_coupling_size_MHz": 39.6, "highest_NQR_line_MHz": 19.8}, "Cu": {"Vzz_1e21_V_per_m2": 9.7, "asymmetry": 0.0, "Vzz_axis": "along c", "isotope": "63Cu", "quadrupole_coupling_size_MHz": 51.6, "highest_NQR_line_MHz": 25.8}, "Sb": {"Vzz_1e21_V_per_m2": -7.92, "asymmetry": 0.0, "isotope": "121Sb", "quadrupole_coupling_size_MHz": 104, "highest_NQR_line_MHz": 31.2}}}, "structure": {"cell": {"a": 4.542, "c": 4.814}, "sites": [["Ba", "1a", 0, 0, 0], ["Cu", "1d", "1/3", "2/3", 0.5], ["Sb", "1f", "2/3", "1/3", 0.5]], "relaxed_in": "r²SCAN+rVV10", "starting_structure": "a calculated one from the Alexandria database"}, "ground_state": {"method": "r²SCAN+rVV10", "program": "dft", "energy_above_hull_meV_per_atom": 10, "magnetic_order": "none"}, "notes_on_the_results": {"notes": ["By Löwdin's projections, Cu's d orbitals hold 9.80 electrons, and dxy + dx²−y² − (dxz + dyz)/2 − dz² is −0.01, with z along the axis of Vzz. These counts move charge from anions to cations, so they compare only between sites with like neighbours, and to about 0.03 electron. A positive imbalance makes Vzz more positive, but uneven p orbitals, which aren't counted, often outweigh it.", "At Ba and Sb, a coarser mesh of k-points may change the gradient by up to a quarter, or by 0.04 × 10²¹ V/m² where it is small.", "The remaining notes are on the crystal's structure and ground state.", "The crystal lies 10 meV per atom above another structure of this formula, one from the Materials Project in space group P6_3/mmc.", "The ground state's bands, in r²SCAN+rVV10, touch or overlap only slightly, and that functional can close a real gap."]}, "run_times": {"this_property": ["r²SCAN+rVV10 single point with electric field gradients (3 atoms, 14,375 k-points): 17 s on 16 vCPUs (AMD EPYC).", "r²SCAN+rVV10 single point with electric field gradients (3 atoms, 5,508 k-points): 34 s on 4 vCPUs (AMD EPYC).", "r²SCAN+rVV10 single point (3 atoms, 3,150 k-points): 28 s on 4 vCPUs (AMD EPYC).", "Together these used 8.7 vCPU-minutes."]}}